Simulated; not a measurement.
{"reaction": "Si(OMe)3(OEt) → Si(OH)(OMe)3 + C2H4", "what": "Loss of an alkene from OEt in ethoxytrimethoxysilane, in the gas", "ligands": {"OMe": "methoxo", "OEt": "ethoxo", "OH": "hydroxo"}, "about": "Each species is calculated as one uncharged molecule in vacuum, in its lowest form found, whatever its form in a real solid, liquid or vapour. Molecules are chosen to fill series, and some have never been made.", "series": ["Loss of an alkene from OEt in M(OMe)3(OEt), in the gas", "Loss of an alkene from X in Si(OMe)3X, in the gas", "Loss of an alkene from OEt in Si(OEt)Z3, in the gas"], "method": {"program": "The DFT code, in Gaussian basis sets, with all electrons and scalar relativity (X2C).", "structures": "Shapes, conformers and spins were searched with the learned potential OrbMol-v2. The lowest few of each spin were then relaxed in PBE0-D3(BJ), which also gave the harmonic vibrations. That used x2c-TZVPPall on C and H, and the energies' basis on other atoms.", "energies": "Single points on those structures, each with a search for lower electronic states, in x2c-TZVPPall (quadruple zeta from K on) with added diffuse functions, and with no counterpoise correction. Open shells are unrestricted, and so is a singlet where that lowers it. Each species has the spin that is lowest in ωB97M-V, which is the main method. ωB97M(2) is a double hybrid.", "CCSD(T)": "On restricted Hartree–Fock orbitals, in x2c-TZVPPall, plus MP2's change on going to x2c-QZVPPall with added diffuse functions. Hf to Hg instead have cc-pwCVTZ-PP and cc-pwCVQZ-PP, with core potentials. The valence is correlated, with any shells just under it, and the rest is frozen. It isn't extrapolated to a complete basis.", "thermal_terms": "An ideal gas at 1 bar, of rigid rotors with PBE0-D3(BJ)'s unscaled harmonic vibrations. The entropy of modes under about 100 cm⁻¹ is damped by Grimme's formula. Only one conformer counts, so entropies and free energies of floppy molecules are rough. All the methods share these terms, and the spin–orbit shift.", "charges_and_bond_orders": "Intrinsic charges and spin populations come from the DFT code's own form of intrinsic atomic orbitals, and bond orders are Wiberg–Mayer indices in similar orbitals.", "spin_orbit_coupling": "Only degenerate radicals' first-order lowering is counted, from their PBE0 orbitals, or for a free atom from the DFT code's built-in PBE atom."}, "check_against_measurements": "This kind of step is unchecked, as the check had no such case. On 16 measured enthalpies of reductive elimination (of H2, CH4, SiH4 or a halogen, mostly from groups 13 and 14), ωB97M-V is off by a mean of 11 kJ/mol (3.7%), and passes the marks that were set beforehand.", "check_of_the_search": "Of 139 random reactions that were searched again, with 2.5 times the effort and other random starts, 0 of 263 species and 2 of 32 saddles came out over 4 kJ/mol lower. The largest fall in a barrier was 41 kJ/mol (13%). The reaction enthalpies moved by a mean of 0.1 kJ/mol (0.04%). That leaves out 1 whose repeat hadn't ended.", "products_less_reactants": {"enthalpy_at_298_K_kJ_per_mol": {"ωB97M-V": 57.1, "PBE0-D3(BJ)": 68.6, "r²SCAN-D4": 62.0, "ωB97M(2)": 57.5, "CCSD(T)": 51.5}, "agreement": "The 5 values agree on its sign. They span 17 kJ/mol, or 30% of ωB97M-V's.", "its_parts_kJ_per_mol": {"ωB97M-V electronic energy": 69.6, "spin–orbit shift": 0.0, "PBE0-D3(BJ) zero-point energy": -15.7, "heating to 298 K": 3.2}, "PBE0-D3(BJ)_entropy_at_298_K_J_per_mol_K": 163, "ωB97M-V_Gibbs_energy_at_1_bar_kJ_per_mol": {"298 K": 8, "500 K": -27, "700 K": -63}, "D3(BJ)_dispersion's_part_of_PBE0's_value_kJ_per_mol": 10.7}, "barrier": {"path": "One step, in the reactant's spin, in which a hydrogen moves from the alkyl group's second carbon to the ligand's donor atom, whose bond to that group breaks. No other mechanism was searched, and one may be faster.", "search": "It's the lowest found in 48 tries with the learned potential OrbMol-v2, refined in PBE0-D3(BJ). Only the potential's own saddle, which lies close by, was followed downhill to both sides.", "check_against_measurements": "This kind of step is unchecked, as the check had no such case. A check on 9 measured activation energies (of β-hydride elimination from alkyls of B, Al and Ga, and of the decay of SiH4, Si2H6 and GeH4) missed its marks, as only 5 gave a saddle in PBE0. With ωB97M-V added for such saddles, 9 of the same cases give one, and ωB97M-V is off by a mean of 10 kJ/mol (6.3%), and most on Si2H6, whose saddle lies under its products. Its changes between like molecules are 83% off, and too few are clear for a verdict.", "from_the_separate_reactants_to_the_saddle_without_tunnelling": {"enthalpy_at_298_K_kJ_per_mol": {"ωB97M-V": 259.9, "PBE0-D3(BJ)": 256.8, "r²SCAN-D4": 242.0, "ωB97M(2)": 261.5, "CCSD(T)": 265.3}, "agreement": "The 5 values agree on its sign. They span 23 kJ/mol, or 9% of ωB97M-V's.", "its_parts_kJ_per_mol": {"ωB97M-V electronic energy": 281.1, "spin–orbit shift": 0.0, "PBE0-D3(BJ) zero-point energy": -21.2, "heating to 298 K": 0.0}, "PBE0-D3(BJ)_entropy_at_298_K_J_per_mol_K": 0, "ωB97M-V_Gibbs_energy_at_1_bar_kJ_per_mol": {"298 K": 260, "500 K": 259, "700 K": 258}, "D3(BJ)_dispersion's_part_of_PBE0's_value_kJ_per_mol": 0.2}, "saddle_in_PBE0-D3(BJ)": {"imaginary_wavenumber_cm⁻¹": 1745, "breaking": [{"bond": "C–H", "length_Å": 1.309, "order": 0.45}, {"bond": "O–C", "length_Å": 2.02, "order": 0.36}], "forming": [{"bond": "O–H", "length_Å": 1.375, "order": 0.28}], "moving_hydrogen's_intrinsic_charge_e": 0.35, "centre's_intrinsic_charge_e": 1.8, "atoms_Å": "Si 0.000 0.000 0.000; C 2.189 -1.039 -1.127; O 0.804 -0.781 -1.199; H 2.504 -1.484 -2.073; H 2.417 -1.737 -0.317; H 2.759 -0.119 -0.966; C 0.379 2.587 -0.577; O 0.641 1.486 0.257; H -0.695 2.711 -0.749; H 0.877 2.481 -1.546; H 0.761 3.486 -0.092; C -0.056 -0.376 2.656; O 0.278 -0.839 1.369; H 0.360 0.618 2.841; H -1.142 -0.332 2.792; H 0.356 -1.072 3.387; C -2.984 -1.596 -1.665; C -2.160 -0.631 -2.245; O -1.548 0.068 -0.451; H -2.653 -2.628 -1.662; H -4.050 -1.417 -1.613; H -2.407 -0.984 -0.662; H -2.546 0.336 -2.537; H -1.155 -0.870 -2.572"}}, "rates": {"method": "Transition-state theory for this one path, with no tunnelling or recrossing. It's capped where the step or its reverse would outrun the collisions of hard spheres 5 Å across. It's the forward rate alone, in the high-pressure limit, so a small molecule at a reactor's pressure can be far slower, and a surface far faster. The rates aren't checked against measurements, and an error of 10 kJ/mol changes one 8-fold at 300 °C. The methods share their entropies, whose error can be tenfold too, and isn't in the spread.", "200 °C": {"log10_of_the_rate_per_s": {"ωB97M-V": -15.6, "PBE0-D3(BJ)": -15.3, "r²SCAN-D4": -13.7, "ωB97M(2)": -15.8, "CCSD(T)": -16.2}, "spread_across_methods_in_powers_of_ten": 2.6, "in_ωB97M-V": {"set_by": "the saddle", "ΔH_kJ_per_mol": 261, "log10_of_the_prefactor_of_exp(−ΔH/RT)_per_s": 13.1}}, "300 °C": {"log10_of_the_rate_per_s": {"ωB97M-V": -10.5, "PBE0-D3(BJ)": -10.2, "r²SCAN-D4": -8.9, "ωB97M(2)": -10.7, "CCSD(T)": -11.0}, "spread_across_methods_in_powers_of_ten": 2.1, "in_ωB97M-V": {"set_by": "the saddle", "ΔH_kJ_per_mol": 261, "log10_of_the_prefactor_of_exp(−ΔH/RT)_per_s": 13.3}}, "400 °C": {"log10_of_the_rate_per_s": {"ωB97M-V": -6.9, "PBE0-D3(BJ)": -6.7, "r²SCAN-D4": -5.5, "ωB97M(2)": -7.0, "CCSD(T)": -7.3}, "spread_across_methods_in_powers_of_ten": 1.8, "in_ωB97M-V": {"set_by": "the saddle", "ΔH_kJ_per_mol": 261, "log10_of_the_prefactor_of_exp(−ΔH/RT)_per_s": 13.4}}}, "species": [{"species": "Si(OMe)3(OEt)", "name": "ethoxytrimethoxysilane", "formula": "C5H14O4Si", "spin": "singlet", "starts_relaxed": {"by the learned potential": 40, "by DFT, until clearly higher": 3}, "in_PBE0-D3(BJ)": {"bonds_to_the_centre": [{"ligand": "OMe", "count": 3, "distances_Å": {"Si–O": 1.625}, "bond_order": 0.77, "relaxed_force_constant_N_per_m": 494, "ligand's_intrinsic_charge_e": -0.46}, {"ligand": "OEt", "count": 1, "distances_Å": {"Si–O": 1.623}, "bond_order": 0.78, "relaxed_force_constant_N_per_m": 498, "ligand's_intrinsic_charge_e": -0.45}], "angles_degrees": {"O–Si–O": [107, 114, 115]}, "centre's_charge_e": {"intrinsic": 1.82, "Bader": 3.27}, "dipole_moment_D": 0.21, "highest_filled_level_eV": -8.05, "orbital_gap_eV": 7.92, "zero_point_energy_kJ_per_mol": 526.6, "entropy_at_298_K_J_per_mol_K": 508, "strongest_harmonic_infrared_bands_[cm⁻¹,km/mol]": [[852, 112], [867, 139], [1153, 891], [1219, 282], [3028, 187]], "atoms_Å": "Si 0.000 0.000 0.000; C 2.229 -1.212 -0.866; O 0.939 -0.703 -1.124; H 2.604 -1.668 -1.783; H 2.204 -1.969 -0.078; H 2.916 -0.416 -0.565; C 0.490 2.618 -0.300; O 0.525 1.455 0.498; H -0.524 2.826 -0.650; H 1.148 2.523 -1.169; H 0.834 3.456 0.307; C -0.589 -0.651 2.534; O 0.017 -0.973 1.302; H -0.230 0.310 2.912; H -1.678 -0.607 2.438; H -0.334 -1.430 3.252; C -2.899 -1.726 -0.578; C -2.166 -0.730 -1.445; O -1.461 0.225 -0.671; H -3.471 -2.419 -1.198; H -3.592 -1.214 0.092; H -2.199 -2.305 0.027; H -2.872 -0.170 -2.063; H -1.472 -1.243 -2.119"}}, {"species": "Si(OH)(OMe)3", "name": "hydroxytrimethoxysilane", "formula": "C3H10O4Si", "spin": "singlet", "starts_relaxed": {"by the learned potential": 32, "by DFT, until clearly higher": 2}, "in_PBE0-D3(BJ)": {"bonds_to_the_centre": [{"ligand": "OH", "count": 1, "distances_Å": {"Si–O": 1.632}, "bond_order": 0.78, "relaxed_force_constant_N_per_m": 491, "ligand's_intrinsic_charge_e": -0.46}, {"ligand": "OMe", "count": 3, "distances_Å": {"Si–O": 1.623}, "bond_order": 0.77, "relaxed_force_constant_N_per_m": 499, "ligand's_intrinsic_charge_e": -0.46}], "angles_degrees": {"O–Si–O": [107, 115]}, "centre's_charge_e": {"intrinsic": 1.83, "Bader": 3.27}, "dipole_moment_D": 0.33, "highest_filled_level_eV": -8.17, "orbital_gap_eV": 7.97, "zero_point_energy_kJ_per_mol": 376.7, "entropy_at_298_K_J_per_mol_K": 452, "strongest_harmonic_infrared_bands_[cm⁻¹,km/mol]": [[800, 160], [899, 223], [1152, 604], [1220, 322], [3030, 179]], "atoms_Å": "Si 0.000 0.000 0.000; O 1.229 -0.260 -1.042; H 1.077 -0.899 -1.736; C -0.904 2.434 -0.679; O -1.122 1.049 -0.523; H -0.558 2.886 0.254; H -1.849 2.895 -0.967; H -0.165 2.632 -1.461; C -1.950 -1.578 0.938; O -0.744 -1.428 0.221; H -2.234 -2.629 0.907; H -2.749 -0.980 0.493; H -1.830 -1.279 1.984; C 1.769 0.111 2.014; O 0.645 0.642 1.346; H 2.025 0.784 2.833; H 2.626 0.029 1.341; H 1.552 -0.877 2.429"}}, {"species": "C2H4", "name": "ethylene", "formula": "C2H4", "smiles": "C=C", "spin": "singlet"}], "run_times": ["search over shapes, conformers and spins, with the learned potential OrbMol-v2, 3 runs (6 to 24 atoms): 14 to 134 s each on 4 vCPUs (AMD EPYC, Intel Xeon).", "PBE0-D3(BJ) relaxations and vibrations, in the DFT code, 2 runs (18 to 24 atoms): 52 to 182 s each on 8 vCPUs (AMD EPYC).", "single points in four functionals, with PBE0's charges and bond orders, in the DFT code, 3 runs (18 to 24 atoms): 54 to 156 s each on 8 vCPUs (AMD EPYC).", "PBE0-D3(BJ) relaxations and vibrations, in the DFT code (6 atoms): 10 s on 4 vCPUs (AMD EPYC).", "single points in four functionals, with PBE0's charges and bond orders, in the DFT code (6 atoms): 17 s on 4 vCPUs (AMD EPYC).", "CCSD(T) in a triple-zeta basis, and MP2 in a quadruple-zeta one, in the DFT code, 2 runs (24 atoms): 648 to 687 s each on 32 vCPUs (AMD EPYC).", "CCSD(T) in a triple-zeta basis, and MP2 in a quadruple-zeta one, in the DFT code (18 atoms): 167 s on 16 vCPUs (AMD EPYC).", "CCSD(T) in a triple-zeta basis, and MP2 in a quadruple-zeta one, in the DFT code (6 atoms): 5 s on 4 vCPUs (AMD EPYC).", "search for the saddle point, with the learned potential OrbMol-v2 (24 atoms): 615 s on 4 vCPUs (AMD EPYC).", "PBE0-D3(BJ) saddle search and vibrations, in the DFT code (24 atoms): 166 s on 8 vCPUs (AMD EPYC)."]}